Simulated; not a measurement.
{"formula": "BeCl2", "space_group": "Ibam", "property": "relaxed structure and ground state", "method": {"name": "revPBE+D3", "program": "dft", "in_general": "The crystal is relaxed with density functional theory in a plane-wave PAW code, using revPBE+D3, with spin. That is revPBE, a GGA functional, with the D3(BJ) correction for dispersion forces. DFT starts from a learned potential's guess (PET-MAD or PET-OMat) where that lies near the starting structure, and from the starting structure too where the guess goes far. A few collinear magnetic orders are tried wherever a moment survives, and the relaxation keeps the starting symmetry unless such an order lowers it. All this is at 0 K, for perfectly ordered crystals, without zero-point energy, spin–orbit coupling or a Hubbard U."}, "structure": {"cell": {"a": 5.11, "b": 9.76, "c": 5.179}, "sites": [["Be", "4a", 0, 0, 0.25], ["Cl", "8j", 0.2157, 0.1135, 0]], "relaxed_in": "revPBE+D3", "starting_structure": "a measured one from the Crystallography Open Database", "before_relaxation": {"space_group": "Ibam", "cell": {"a": 5.285, "b": 9.807, "c": 5.227}, "sites": [["Be", "4a", 0, 0, 0.25], ["Cl", "8j", 0.207, 0.1117, 0]]}}, "values": {"volume_Å3_per_atom": 21.53, "density_g_per_cm3": 2.05, "formation_energy_eV_per_atom": -1.435, "band_gap_eV": 6.6, "least_direct_gap_eV": 6.85, "magnetic_order": "none"}, "measured": ["Measured at an unlisted temperature: a = 5.285 Å, b = 9.807 Å and c = 5.227 Å (Zhurnal Neorganicheskoi Khimii 45, 1619, 2000; COD 1526848). The relaxed volume is 4.7% smaller. In the measured cell, the relaxed fractional coordinates put every atom within 0.05 Å of its measured place."], "notes_on_the_results": {"notes": ["Relaxed BeCl₂: space group Ibam, 6 atoms in the primitive cell, 21.53 Å³ per atom, 2.05 g/cm³", "Neighbours: Be has 4 Cl at 2.03 Å [BeCl₄ tetrahedron, angles 101 to 114°]. Cl has 2 Be at 2.03 Å (79° apart). The shortest Be–Be distance is 2.59 Å.", "The strongest bonds, judged by their lengths, form chains, and the shortest contact between those is Cl–Cl at 3.65 Å.", "Formation energy: −1.435 eV per atom, from hcp Be (space group P6_3/mmc) and Cl₂ molecules.", "Magnetism: no moments survive from a start with parallel spins.", "Band gap (revPBE+D3): 6.60 eV, indirect, from a point near k = (0.53, 0, 0) to Γ. The least direct gap is 6.85 eV, at Γ. Here k is in the reciprocal axes of the conventional cell."]}, "run_times": {"this_calculation": ["revPBE+D3 single point (6 atoms, 72 k-points, spin-polarised): 4 s on 4 vCPUs (AMD EPYC).", "revPBE+D3 relaxation, 2 runs (6 atoms): 7 s (300 k-points, 2 steps) and 11 s (72 k-points, 8 steps) on 4 vCPUs (AMD EPYC).", "revPBE+D3 single point with band energies, 2 runs (6 atoms, 75 k-points): 4 s (bands at 11 k-points) and 6 s (bands at 96 k-points) on 4 vCPUs (AMD EPYC).", "s-dftd3, D3 dispersion energies at several volumes (6 atoms): 1 s on 4 vCPUs (AMD EPYC).", "Together these used 2.2 vCPU-minutes."]}}